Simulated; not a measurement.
{"formula": "InN", "space_group": "F-43m", "property": "point defect", "of": {"defect": "C on N's site"}, "method": {"name": "HSE06 supercell at one k-point, with the atoms held where r²SCAN left them after a search in PBEsol, and corrected for its size", "program": "VASP 6.6.1, with our DFT code for the band gap and the permittivities, our DFT code for the step to the valence-band top, and pydefect 0.10.1 for the correction", "known_error": "Only two deep acceptors' levels were checked, which were 0.06 and 0.13 eV deeper than measured; those tests had no host whose gap r²SCAN closes. Any check of this hybrid's levels against measurement, here or in the notes, used r²SCAN's step from the supercell's highest filled level to the valence-band top. None was repeated with the hybrid's own step, which is used here. That step is calculated in our DFT code, and is taken to be the same in VASP."}, "caution": "Some of these results are doubtful; see the notes after them.", "values": {"host_band_gap_eV": 0.47, "stable_charges": [0], "further_charges_may_be_stable": true, "transition_levels": []}, "structure": {"cell": {"a": 4.999}, "sites": [["In", "4a", 0, 0, 0], ["N", "4c", 0.25, 0.25, 0.25]], "relaxed_in": "r²SCAN", "starting_structure": "a calculated one from the Open Quantum Materials Database"}, "ground_state": {"method": "r²SCAN", "program": "our DFT code", "energy_above_hull_meV_per_atom": 13, "magnetic_order": "none"}, "notes_on_the_results": {"notes": ["Charges from +1 to −1 were calculated, in a supercell of 54 atoms whose images lie 10.6 Å apart. There, at one mean-value k-point, away from Γ, VASP relaxed nine defect structures with PBEsol, and then, with r²SCAN, the best at each charge that the defect held. A relaxation stops, often at its first step in the second functional, once it is predicted to gain under 4 meV more in the first or 8 meV in the second, and that gain is counted. One that runs out of steps may have up to 50 meV left. The size correction (after Kumagai and Oba) uses a static permittivity of 12.7, from our DFT code's perturbation theory with r²SCAN. That functional gives this crystal next to no gap, so the permittivity is a rough one, from a coarse k-mesh that avoids the points of high symmetry, and with the response to a field in HSE06.", "VASP then ran HSE06 on three of the defect's structures and on the perfect cell, with the atoms held. Those are the states that were stable in r²SCAN or might become so, and the hybrid hasn't tested any other charge. The valence-band top is the perfect cell's highest level, moved by HSE06's own step from its k-point to the true top, and the gap of 0.5 eV is HSE06's by our DFT code. The step from the perfect cell's highest filled level to the valence-band top is 0.16 eV, by two HSE06 runs in our DFT code on r²SCAN's structures: the perfect supercell at its one k-point, and the crystal's own cell on a k-mesh. Having only one k-point shifts that level, usually downwards through the exact exchange, and counting the step from it cancels that error.", "A charge of +1 isn't counted, since its last carriers may belong to the host, and stay near the defect only in so small a cell. But it may be a real state of the defect.", "As the Fermi level rises through the gap, the defect's charge seems to go from +1 to 0. (+1/0) isn't settled, and came out 0.04 eV above the valence-band top and 0.43 eV below the conduction-band bottom. No negative state was found to be stable in the gap (though the crossing (0/−1) lies only 0.24 eV inside the conduction band).", "Counting from the valence-band top, the study from r²SCAN's energies, in the same gap, has no level in the gap.", "At a charge of 0, with one unpaired electron and 62% of the atoms' spin on one C and two N, it has 4 In at 2.16 to 2.18 Å, where N had 4 In at 2.16 Å. At a charge of +1, with two unpaired electrons and 31% of the atoms' spin on one C, it has 4 In at 2.18 to 2.21 Å, where N had 4 In at 2.16 Å.", "By a count of its electrons this C is a single acceptor, with a closed shell at a charge of −1. That misses being stable by no more than this method can err, so it may well be stable. Each charge's spin was chosen at a k-point that splits degenerate levels, and in PBEsol unless another came close there, so a higher one may be the true one. Only the nearest neighbours are listed, so longer bonds may be left out.", "The remaining notes are on the crystal's structure and ground state.", "The crystal lies 13 meV per atom above another structure of this formula, a measured one (COD 1010169) in space group P6_3mc.", "The ground state's bands, in r²SCAN, touch or overlap only slightly, and that functional can close a real gap."]}, "run_times": {"this_property": ["Our DFT code, r²SCAN single point, 2 runs (2 atoms): 3 s (7×7×7 k-mesh) and 6 s (19×19×19 k-mesh) on 4 vCPUs (AMD EPYC).", "Our DFT code, HSE06 single point (2 atoms, 8×8×8 k-mesh): 4 s on 16 vCPUs (AMD EPYC).", "Our DFT code, HSE06 single point with band energies (2 atoms, 8×8×8 k-mesh, bands at 2 k-points): 9 s on 16 vCPUs (AMD EPYC).", "Our DFT code, r²SCAN single point with band energies (2 atoms, 8×8×8 k-mesh, bands at 4 k-points): 4 s on 4 vCPUs (AMD EPYC).", "Our DFT code, r²SCAN DFPT permittivity and Born charges with their ground state, stopped by an error (2 atoms, 6×6×6 k-mesh): 2 s on 16 vCPUs (AMD EPYC).", "Our DFT code, HSE06 DFPT permittivity and Born charges with their ground state (2 atoms, 6×6×6 k-mesh): 2.7 min on 16 vCPUs (Intel Xeon).", "Our DFT code, r²SCAN DFPT Γ-point phonons with their ground state (2 atoms, 6×6×6 k-mesh): 13 s on 4 vCPUs (AMD EPYC).", "pydefect, finite-size charge corrections, 11 runs: 2 to 3 s each on 4 vCPUs (AMD EPYC), summing to 23 s.", "Our DFT code, HSE06 single point of the perfect supercell for the step to the valence-band top (54 atoms, 1 k-point): 28 s on 16 vCPUs (Intel Xeon).", "Our DFT code, HSE06 single point with band edges for the step to the valence-band top (2 atoms, 810 k-points): 15 s on 16 vCPUs (Intel Xeon).", "Its runs, timed or not, include those on the perfect crystal, and the semilocal search for the defect's structures."]}}